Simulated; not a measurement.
{"formula": "InHf3F15", "space_group": "R-3c", "property": "large polarons", "method": {"name": "r²SCAN, by Fröhlich's model and Feynman's solution of it, from the band masses, the Born charges and the vibrations at Γ", "program": "dft", "known_error": "In our tests on six simple semiconductors and halides, the electrons' coupling lay within 20% of the value that follows from measurements in five (listed by Devreese, arXiv:cond-mat/0004497) and was half of it in CuCl (whose measured phonon we took from memory), and holes, edges of d or f bands and compounds of Pb, Bi or Po weren't tested."}, "notes": ["Spin–orbit coupling is left out. Where an edge is made of the levels of In or Hf, other than s levels, it can change that carrier's mass severalfold, and the other values change with the mass.", "Masses are in electron masses, at the polar phonons' energy from each band edge, and α is the Fröhlich coupling. The model leaves out short-range forces, which can trap a carrier whatever its α.", "The remaining notes are on the crystal's structure and ground state.", "The gap of a halide in r²SCAN is typically 25 to 35% too narrow, by our tests."], "values": {"electron_frohlich_coupling": 5.5, "electron_polaron_binding_meV": null, "electron_polaron_mass_m_e": null, "hole_frohlich_coupling": 16.3, "hole_polaron_binding_meV": null, "hole_polaron_mass_m_e": null, "mean_longitudinal_polar_phonon_meV": 59}, "structure": {"cell": {"a": 12.065, "c": 11.078}, "sites": [["In", "6a", 0, 0, 0.25], ["Hf", "18e", 0.4302, 0, 0.25], ["F", "18e", 0.7125, 0, 0.25], ["F", "36f", 0.0505, 0.4746, 0.6239], ["F", "36f", 0.0764, 0.1594, 0.1382]], "relaxed_in": "r²SCAN", "starting_structure": "a guess, made by putting other elements into another crystal's structure, and relaxing or resizing it with learned potentials"}, "ground_state": {"method": "r²SCAN", "program": "dft", "energy_above_hull_meV_per_atom": 0, "magnetic_order": "none"}, "notes_on_the_results": {"notes": ["ε∞ is 2.55 and ε₀ is 8.71, and 1/ε∞ − 1/ε₀, as a mean over directions, is 0.277. The longitudinal polar modes that screen most lie between 38 and 76 meV.", "Electrons, at Γ: the conductivity mass is 1.6, and α uses ⟨√m⟩² = 1.6. Summed over the polar modes, α is 5.50, and with a mean phonon of 59 meV the length √(ħ/2mω) is 6.3 Å. The polaron is bound by 356 meV, and its mass is 8.6. The polaron's binding and mass count as no value, since so strongly coupled a carrier may well trap itself and hop, which a large polaron's model doesn't describe.", "Holes, at Γ: the conductivity mass is 12, and α uses ⟨√m⟩² = 15, over 2 bands. Summed over the polar modes, α is 16.35, and with a mean phonon of 59 meV the length √(ħ/2mω) is 2.1 Å. The polaron is bound by 1830 meV, and its mass is 17000. The bands' mixing, which is left out, would make the polaron heavier. The polaron's binding and mass count as no value, since so strongly coupled a carrier may well trap itself and hop, which a large polaron's model doesn't describe."]}, "run_times": {"this_property": ["r²SCAN DFPT Γ-point phonons, permittivity and Born charges with their ground state (38 atoms, 3×3×3 k-mesh, further k-points of its own for the field's response): 3.4 min on 16 vCPUs (Intel Xeon).", "r²SCAN single point with band energies, 3 runs (38 atoms, 3×3×3 k-mesh): from 6 s (bands at 15 k-points) to 50 s (bands at 56 k-points) on 16 vCPUs, summing to 73 s.", "r²SCAN single point with band energies (38 atoms, 3×3×3 k-mesh, bands at 6 k-points): 40 s on 4 vCPUs (Intel Xeon).", "Together these used 76 vCPU-minutes."]}}